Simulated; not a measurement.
{"formula": "SrCuF4", "space_group": "I4/mcm", "property": "surface energy and band edges", "of": {"face": "(1 0 1)", "terminations": ["F, with Sr at 0.22 Å beneath it as cut", "F, with Cu at 0.23 Å beneath it as cut"]}, "method": {"name": "r²SCAN on a slab, with HSE06 for the band edges that are marked so", "program": "dft", "known_error": "Magnets with a gap are untested, and on ten faces of other crystals ionisation energies were on average 0.8 eV too low in r²SCAN and 0.4 eV off in HSE06, and up to 1.7 and 1.1 too low."}, "notes": ["The slab was started in the crystal's magnetic order, and no other was tried at the face.", "The band edges are the crystal's own, and leave out the face's states in the gap, which either side may hold.", "The moments are sizes, for each element's outermost atoms, however deep those lie. Each is within a sphere whose radius is about 0.4 of its atom's shortest bond, so a change in that bond at the face changes the value by that alone.", "The cut breaks 11.8 Sr–F (2.49 Å) and 2.9 Cu–F (1.89 Å) bonds per nm², for the two new faces together.", "The slab's two sides differ, so its energy and stress are their means, and any pair of numbers is in the order of the terminations.", "The slab's atoms weren't shaken in DFT, so any distortion that orders the orbitals at the face may have been missed. In our tests with a U on six faces whose ions have a choice of orbitals, shaking lowered two surface energies, by 12 and 23%.", "The slab is bare and stoichiometric. A learned potential (PET-OMat) chose its cut and starting positions, from which r²SCAN relaxed it, with its middle held. A reconstruction may have been missed.", "The remaining notes are on the crystal's structure and ground state.", "r²SCAN can choose the wrong magnetic order, or give one to a crystal that really has none."], "caution": "The crystal's structure or ground state is in some doubt; see the notes after the results.", "structure": {"cell": {"a": 5.66, "c": 10.591}, "sites": [["Sr", "4a", 0, 0, 0.25], ["Cu", "4d", 0, 0.5, 0], ["F", "16l", 0.1697, 0.6697, 0.1241]], "relaxed_in": "r²SCAN", "starting_structure": "a measured one from the Crystallography Open Database", "slab": {"atoms": 120, "thickness_A": 25.0, "surface_cell": {"a": 5.66, "b": 12.01, "gamma": 90.0}}}, "values": {"mean_surface_energy_J_per_m2": 0.66, "ionisation_energy_eV": [5.87, 7.4], "electron_affinity_eV": [3.36, 4.89], "ionisation_energy_hse06_eV": [7.51, 9.0], "electron_affinity_hse06_eV": [1.95, 3.44], "filled_surface_states_above_valence_top_eV": 0.13, "empty_surface_states_below_conduction_bottom_eV": 0.32, "mean_tensile_surface_stress_averaged_over_directions_N_per_m": 0.2, "outer_atoms_move_out_from_slab_middle_A": [{"F": 0.01}, {"F": -0.01}], "moment_within_spheres_of_topmost_atoms_μB": [{"Cu": 0.76}, {"Cu": 0.74}], "their_moment_within_spheres_in_the_crystal_μB": [{"Cu": 0.76}, {"Cu": 0.76}]}, "ground_state": {"method": "r²SCAN", "program": "dft", "energy_above_hull_meV_per_atom": 0, "magnetic_order": "antiferromagnetic"}, "notes_on_the_results": {"notes": ["Relaxing forms new Cu–F bonds of 2.03 Å in place of severed ones.", "The remaining notes are on the crystal's structure and ground state.", "Learned potentials relaxed some other structures of this formula and put them higher, and DFT didn't calculate them, so one may still be lower.", "Without a U, the gap in r²SCAN of a compound with moments on an open d shell can be several times too narrow."]}, "run_times": {"this_property": ["The learned potential PET-OMat, first guess at the structure, which DFT may not use (24 atoms): 10 s on 4 vCPUs (Intel Xeon).", "The learned potential PET-OMat, screening and relaxations of candidate slabs, 4 runs: from 2.5 min (at most 96 atoms, 1 face) to 7.8 min (at most 200 atoms, 4 faces) on 16 vCPUs, summing to 19 min.", "r²SCAN relaxation in a fixed cell, 6 runs (spin-polarised, cell with vacuum): from 17 s (24 atoms, 9 k-points, 4 steps) to 3.9 min (144 atoms, 6 k-points, 6 steps) on 16 vCPUs (AMD EPYC), summing to 11 min.", "r²SCAN single point, 4 runs (24 atoms, spin-polarised): from 19 s (48 k-points) to 41 s (16 k-points, cell with vacuum) on 4 vCPUs (AMD EPYC), summing to 1.9 min.", "r²SCAN single point, 9 runs (spin-polarised): from 18 s (24 atoms, 132 k-points) to 4.2 min (144 atoms, 12 k-points, cell with vacuum) on 16 vCPUs (AMD EPYC), summing to 14 min.", "r²SCAN single point with band energies, 3 runs (spin-polarised, cell with vacuum): from 46 s (48 atoms, 16 k-points, bands at 17 k-points) to 9.1 min (120 atoms, 8 k-points, bands at 22 k-points) on 16 vCPUs (AMD EPYC), summing to 17 min.", "r²SCAN single point with band energies (24 atoms, 18 k-points, bands at 1 k-point, spin-polarised): 13 s on 4 vCPUs (AMD EPYC).", "HSE06 single point with band energies (24 atoms, 18 k-points, bands at 2 k-points, spin-polarised): 25 s on 16 vCPUs (AMD EPYC).", "HSE06 single point, 3 runs (spin-polarised, cell with vacuum): from 65 s (24 atoms, 9 k-points) to 11 min (96 atoms, 4 k-points) on 16 vCPUs (AMD EPYC), summing to 16 min.", "Together these used 21 vCPU-hours.", "These runs were for 3 cuts of its faces together."]}}